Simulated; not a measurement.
{"formula": "Nb4VRu", "space_group": "P4/mmm", "property": "magnetic ground state among collinear orders", "method": {"name": "r²SCAN", "program": "dft", "known_error": "On metals of V to Ni other than oxides and halides in our tests, it told rightly whether a magnet has a net moment or is an antiferromagnet in 82 of 96, made strong magnets' net moments 14% too large on average, and gave moments to 13 of 22 that have no magnetic order. Its competing phases and elements may have used any of our builds. Put on one zero, their energies agreed within 0.13 meV per atom in nine of ten, but about one magnetic run in fifty ended in another state."}, "notes": ["The moments are spins alone, and a site's is that within a sphere whose radius is about 0.4 of its atom's shortest bond.", "A label such as Nb1 counts that element's sites, in the structure's order.", "Plain r²SCAN's moments in the antiferromagnetic metals that we tested were about right where the measured ones are large, but 1 to 2 μB too high where those are about 2 μB or less. Plain r²SCAN also gives moments, small or large, to many metals that have no magnetic order."], "caution": "Some of these results are doubtful; see the notes after them.", "values": {"magnetic_order": "antiferromagnetic", "kind_of_order_is_decided_in_this_method": false, "net_moment_μB_per_formula_unit": 0.0, "site_moments_μB": {"Nb1": [0.04, -0.04], "V": [0.44, -0.44]}, "list_of_orders": [{"order": "the ground state's order (spins opposed in all of the V–V pairs at 3.20 Å and none at 9.67 Å)", "energy_meV_per_magnetic_atom": -4.9}, {"order": "spins opposed in all of the V–V pairs at 3.20 Å and all at 9.67 Å", "energy_meV_per_magnetic_atom": -0.8}, {"order": "no moments", "energy_meV_per_magnetic_atom": 0}]}, "structure": {"cell": {"a": 3.2, "c": 9.658}, "sites": [["Nb", "2g", 0, 0, 0.3365], ["Nb", "2h", 0.5, 0.5, 0.16], ["V", "1a", 0, 0, 0], ["Ru", "1d", 0.5, 0.5, 0.5]], "relaxed_in": "r²SCAN", "starting_structure": "a calculated one from the Alexandria database"}, "ground_state": {"method": "r²SCAN", "program": "dft", "energy_above_hull_meV_per_atom": 68}, "notes_on_the_results": {"notes": ["By their coarse meshes of k-points, the list's energies can be several meV off.", "The magnetic order is undecided, since the lowest states are too close to rank with confidence. The values are for one of them. Spins are opposed in all of the V–V pairs at 3.20 Å and in none at 4.53 Å. The spins form alternating (110) layers, 2.3 Å apart. Only some starts reach its moments, and DFT often gives such a metal moments that the real one lacks, so this one's may not be real.", "This is the lowest state found from nine collinear starts. The list's distances and energies, per V, are from rougher runs with fewer k-points, on the structure relaxed from parallel spins. With the two compared states relaxed and with the full k-points, this state lies 2.2 meV per V below the state without moments."]}}